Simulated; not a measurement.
{"formula": "BaZr(PO4)2", "space_group": "P-3", "property": "band gap under pressure", "method": {"name": "r²SCAN, from cells of slightly less and more volume with the shape and atoms relaxed, at 0 K", "program": "dft", "known_error": "In our tests of r²SCAN on nine mostly stiff crystals without moments, the gap's dE/d ln V was on average 1.0 eV from the measured one and its dE/dP 7 meV per GPa, though a soft crystal's error per GPa can be many times that."}, "notes": ["The remaining notes are on the crystal's structure and ground state.", "The gap in r²SCAN is typically 20 to 30% too narrow, by our tests."], "caution": "Some of these results are doubtful; see the notes after them.", "structure": {"cell": {"a": 5.143, "c": 7.669}, "sites": [["Ba", "1a", 0, 0, 0], ["Zr", "1b", 0, 0, 0.5], ["P", "2d", "1/3", "2/3", 0.2605], ["O", "2d", "1/3", "2/3", 0.064], ["O", "6g", 0.1028, 0.3532, 0.3313]], "relaxed_in": "r²SCAN", "starting_structure": "a calculated one from the Alexandria database"}, "values": {"gap_slope_with_pressure_meV_per_GPa": null, "gap_slope_with_log_volume_eV": null, "least_direct_gap_slope_with_log_volume_eV": null, "hydrostatic_bulk_modulus_GPa": 34.8}, "ground_state": {"method": "r²SCAN", "program": "dft", "energy_above_hull_meV_per_atom": 0, "band_gap_eV": 5.09, "magnetic_order": "none"}, "notes_on_the_results": {"notes": ["With 2% less and more volume (steps of 0.02 in ln V), and the shape and atoms relaxed, the pressure changes by +0.73 and −0.66 GPa, which is a bulk modulus of 34.8 GPa. Each 1% of volume changes a by 0.46% and c by 0.09%.", "The r²SCAN gap changes by +68 meV when squeezed and by −134 meV when stretched. Those make no single slope. The squeezed side alone gives a dE/d ln V of −3.39 eV and the stretched side −6.68, and neither counts as a result.", "The least direct gap changes by +100 meV when squeezed and by −113 meV when stretched. Those make no single slope. The squeezed side alone gives a dE/d ln V of −4.99 eV and the stretched side −5.65, and neither counts as a result."]}, "run_times": {"this_property": ["r²SCAN relaxation in a fixed cell, 7 runs (12 atoms, 245 k-points): from 7 s (2 steps) to 18 s (6 steps) on 16 vCPUs, summing to 72 s.", "r²SCAN single point with band energies, 3 runs (12 atoms): from 11 s (75 k-points, bands at 49 k-points) to 22 s (48 k-points, bands at 49 k-points) on 4 vCPUs (Intel Xeon), summing to 45 s.", "Together these used 22 vCPU-minutes."]}}